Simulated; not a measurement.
{"formula": "KMg3(CO3)4", "space_group": "R32", "property": "orbital make-up of the electronic states", "method": {"name": "r²SCAN, with Löwdin's projections of the states", "program": "our DFT code", "known_error": "In our tests on 61 crystals, our DFT code and VASP agreed within 0.05 eV on a centre and 1 point on a share nine times in ten, but another choice of orbitals often changes a share by 10 to 60% of itself, and typically moves a centre by 0.1 eV, or by 0.3 for an early metal's d and 0.7 for a metal's p."}, "notes": ["Our DFT code projects the states on free atoms' orbitals, made orthogonal by Löwdin's method, and our own script averages over energy, so counts and shares are approximate.", "A shell's centre is the mean energy of the middle 80% of its filled states, over all its element's atoms, and its marks are the means around their 10% and 90% points. Its count includes its share of the bonds, so a formally empty shell has one too.", "What a shell has below the lowest energy that is counted, as in the 2s bands of N, O and F, is left out, so its count can be short.", "Energies are from the Fermi level, and states are counted down to −12 eV, or −17 for K 3p. A shell may have gaps between its marks, so its centre is a mean and needn't be a level. Weight in a distant band can pull a mark far out, and the centre too.", "Densities of states are of both spins, and are converged to about 5%, except beside narrow peaks and in dips. Those at the Fermi level are averaged over about 0.1 eV, so beside a steep edge they take in its tail.", "The empty d shell of K isn't projected on, though those of Ca, Sr and Ba are. So the other atoms' figures take in part of that weight, and can read up to about a fifth higher than they would beside one of those three.", "The rest of the states lies in shells that aren't named, such as most elements' outer s, or in no orbital, as between the atoms. Most metals' empty p shells aren't projected on, so their neighbours' counts and shares take in part of that weight.", "The remaining notes are on the crystal's structure and ground state.", "Without a U, r²SCAN can turn an insulating oxide or halide with moments into a metal.", "r²SCAN can give a metal moments that are too large, or that the real one lacks, and can choose the wrong order."], "caution": "The crystal's structure or ground state is in some doubt; see the notes after the results.", "structure": {"cell": {"a": 9.538, "c": 8.152}, "sites": [["K", "3a", 0, 0, 0], ["Mg", "9d", 0.5506, 0, 0], ["C", "3b", 0, 0, 0.5], ["C", "9e", 0.4513, 0, 0.5], ["O", "9e", 0.5876, 0, 0.5], ["O", "9e", 0.8655, 0, 0.5], ["O", "18f", 0.0115, 0.2157, 0.2027]], "relaxed_in": "r²SCAN", "starting_structure": "a calculated one from the Alexandria database"}, "values": {"filled_shells": {"K 3p": {"electrons_per_atom": 6.0, "centre_eV": -10.9, "lower_mark_eV": -11.0, "upper_mark_eV": -10.4}, "C 2p": {"electrons_per_atom": 1.4, "centre_eV": -6.1, "lower_mark_eV": -7.0, "upper_mark_eV": -5.2}, "O 2p": {"electrons_per_atom": 4.9, "centre_eV": -3.34, "lower_mark_eV": -7.5, "upper_mark_eV": -0.8}}, "states_at_the_fermi_level_per_eV_per_atom": 0.35, "mean_states_per_eV_per_atom_in_ranges_from_the_fermi_level": {"−1.5 to 0 eV": 0.51, "−0.3 to 0 eV": 0.34, "0 to 0.3 eV": 0.17, "0 to 1.5 eV": 0.033}, "shares_at_the_fermi_level_percent": {"O 2p": 99, "the rest": 1}, "states_at_the_fermi_level_per_eV_per_atom_of_its_element": {"C 2p": 0.003, "O 2p": 0.57}}, "ground_state": {"method": "r²SCAN", "program": "our DFT code", "energy_above_hull_meV_per_atom": 50, "magnetic_order": "ferromagnetic", "kind_of_order_is_decided_in_this_method": false}, "notes_on_the_results": {"notes": ["Within 1.5 eV of the Fermi level the density of states, per eV and atom and averaged over about 0.1 eV, is highest (1.27) at −1.40 eV. It stays above half of that from −2.58 to −1.18 eV, which reaches beyond those 1.5 eV. Within 1.5 eV of the Fermi level it is lowest (0.000) at the upper end of that range.", "The remaining notes are on the crystal's structure and ground state.", "The magnetic order is undecided, since a rougher run with opposed spins, which are slight within the atomic spheres, ended near or below parallel spins and wasn't followed up.", "The ground state's Fermi level lies about 0.1 eV below a gap of about 5.6 eV, with 1 hole between them for every 20 atoms. A functional without exact exchange, or a high symmetry, can spread out a carrier that the real crystal traps."]}, "run_times": {"this_property": ["Our DFT code, r²SCAN single point with density of states (20 atoms, 6×6×6 k-mesh, 12×12×12 k-mesh for the density of states, spin-polarised): 2.5 min on 16 vCPUs (Intel Xeon)."]}}